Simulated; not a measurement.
{"formula": "PdCl2", "space_group": "P2_1/c", "property": "dielectric response", "method": {"name": "r²SCAN perturbation theory for the field, and r²SCAN+rVV10 finite displacements for the vibrations, at 0 K", "program": "dft", "known_error": "In our tests against measurements, in r²SCAN, electronic permittivities over 5, in transition metals' compounds, were typically 16% too high (12 crystals), and static ones under 20 in those compounds were 13% off (10, mostly measured at room temperature)."}, "notes": ["In our tests on crystals that have gaps under 1.5 eV and no Pb or Bi, the electronic permittivity was up to 40% off.", "The indices and the reflectance, at normal incidence, hold well below the gap and above the vibrations, and the polarisability is by Clausius and Mossotti's relation. A single permittivity is a mean over directions, and the single index and the reflectance follow from the mean electronic permittivity. The principal indices are listed lowest first, and the birefringence is their spread.", "Tensors have x along a and y in the plane of a and b, and a Born tensor is that of the atom at its site's listed position, with a row for each direction of the field.", "The listed frequencies are harmonic, at Γ and transverse, with each degenerate set given once. Stability away from Γ wasn't calculated."], "caution": "Some of these results are doubtful; see the notes after them.", "structure": {"cell": {"a": 5.518, "b": 3.83, "c": 6.456, "beta": 107.63}, "sites": [["Pd", "2a", 0, 0, 0], ["Cl", "4e", 0.2575, 0.243, 0.8145]], "relaxed_in": "r²SCAN+rVV10", "starting_structure": "a calculated one from the Materials Project"}, "values": {"static_permittivity": 6.32, "electronic_permittivity": 6.0, "ionic_permittivity": 0.32, "refractive_index": 2.45, "principal_refractive_indices": [2.078, 2.271, 2.921], "birefringence": 0.843, "reflectance_below_the_gap": 0.177, "electronic_polarisability_Å3_per_formula_unit": 9.7, "static_permittivity_tensor": [[4.86, 0, -1.39], [0, 5.51, 0], [-1.39, 0, 8.61]], "electronic_permittivity_tensor": [[4.74, 0, -1.27], [0, 5.16, 0], [-1.27, 0, 8.1]], "born_charges_e": [{"site": "Pd", "mean": 1.05, "tensor": [[0.66, 0.42, -0.32], [0.54, 0.9, 0.24], [-0.29, 0.15, 1.58]]}, {"site": "Cl", "mean": -0.52, "tensor": [[-0.33, -0.1, 0.16], [-0.1, -0.45, 0.53], [0.15, 0.45, -0.79]]}], "infrared_active_frequencies_cm-1": [112, 126, 143, 173, 190, 288, 328, 335, 338], "permittivity_that_each_adds": [0.03, 0.01, 0.0, 0.01, 0.0, 0.01, 0.03, 0.16, 0.08], "other_optical_frequencies_cm-1": [52, 147, 227, 280, 291, 331], "highest_polar_longitudinal_frequency_cm-1": 346}, "measured": ["Measured: refractive index 1.75 (monoclinic, at 589 nm, least principal value)."], "ground_state": {"method": "r²SCAN+rVV10", "program": "dft", "energy_above_hull_meV_per_atom": 0, "magnetic_order": "none"}, "notes_on_the_results": {"notes": ["Light that passes straight through the layers has indices of 2.271 and 2.920, which differ by 0.650. The least direct gap is only 1.13 eV in r²SCAN+rVV10, whose gaps are usually too narrow, so the electronic permittivity and the figures that grow with it may be too large. In our tests r²SCAN's ε∞ was 7% above measurement in GaAs, but 29% in Cu₂O, whose band edge has d states.", "For a field straight across the layers the static permittivity is 4.40. Of the 0.32 that the ions add to the mean permittivity, 0.16 comes from the vibration at 335 cm⁻¹ (kinetic energy 64% Cl and 36% Pd), 0.08 from that at 338 cm⁻¹ (73% Cl and 27% Pd) and 0.03 from that at 328 cm⁻¹ (57% Cl and 43% Pd). The polar vibrations' mean frequency, weighted by what each adds and taken over inverse squares, is 243 cm⁻¹.", "The lowest optical vibration's kinetic energy is 100% Cl, and the highest one's 73% Cl and 27% Pd.", "The structure's symmetry forbids piezoelectricity.", "The remaining notes are on the crystal's structure and ground state.", "In our tests on compounds of Rh, Ir, Pd, Pt or Au with oxygen or a halogen, so narrow a gap in r²SCAN+rVV10 was typically 45 to 65% narrower than HSE06's, which may itself be too wide."]}, "run_times": {"this_property": ["r²SCAN+rVV10 finite-difference Γ-point phonons with their ground state (6 atoms, 160 k-points): 31 s on 16 vCPUs (AMD EPYC).", "r²SCAN DFPT permittivity and Born charges with their ground state (6 atoms, 160 k-points, further k-points of its own for the field's response): 20 s on 16 vCPUs (AMD EPYC).", "Together these used 14 vCPU-minutes."]}}